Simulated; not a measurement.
{"formula": "YPdPb", "space_group": "P-62m", "property": "plasma frequency and Fermi velocity", "method": {"name": "r²SCAN", "program": "The DFT code and BoltzTraP2 26.3.1", "known_error": "In our tests on 28 metals, its plasma frequencies missed the measured ones by 13% in the median and were mostly too high, most of all in the magnets Fe and FeSn, at 1.7 and 2.6 times the measured."}, "notes": ["BoltzTraP2 interpolated the bands from 108 irreducible k-points. The sums over the Fermi surface are at 300 K, without spin–orbit coupling. The plasma frequency is Drude's, unscreened. All electrons are taken to have one mean free path λ, which isn't calculated. Correlations that make electrons heavier are left out."], "structure": {"cell": {"a": 7.817, "c": 3.851}, "sites": [["Y", "3f", 0.3974, 0, 0], ["Pd", "1a", 0, 0, 0], ["Pd", "2d", "1/3", "2/3", 0.5], ["Pb", "3g", 0.7313, 0, 0.5]], "relaxed_in": "r²SCAN", "starting_structure": "a calculated one from the Materials Project"}, "values": {"plasma_frequency_eV": 3.03, "rms_fermi_velocity_1e5_m_per_s": 5.01, "resistivity_times_mean_free_path_1e-16_ohm_m2": 28.6, "lowest_plasma_frequency_eV": 1.74, "highest_plasma_frequency_eV": 4.63, "resistivity_times_mean_free_path_along_best_axis_1e-16_ohm_m2": 13.4, "resistivity_times_mean_free_path_along_worst_axis_1e-16_ohm_m2": 66.1}, "ground_state": {"method": "r²SCAN", "program": "dft", "energy_above_hull_meV_per_atom": 0, "magnetic_order": "none"}, "notes_on_the_results": {"notes": ["The plasma frequency is 1.74 eV in the ab plane and 4.63 along c, with a root mean square of 3.03. On their own k-mesh, these sums have 0.32 states per eV and atom at the Fermi level.", "The resistivity times λ is 66.1 × 10⁻¹⁶ Ω m² in the ab plane and 13.4 along c, with a harmonic mean of 28.6."]}, "run_times": {"this_property": ["r²SCAN single point with band energies (9 atoms, 250 k-points, bands at 49 k-points): 26 s on 4 vCPUs (AMD EPYC).", "r²SCAN single point with band energies, 2 runs (9 atoms, 250 k-points): 14 s (bands at 108 k-points) and 24 s (bands at 320 k-points) on 16 vCPUs (AMD EPYC).", "BoltzTraP2, band interpolation and Boltzmann transport, 2 runs (9 atoms, 7 bands): 4 s (108 irreducible k-points) and 5 s (49 irreducible k-points) on 4 vCPUs (AMD EPYC).", "Together these used 12 vCPU-minutes."]}}